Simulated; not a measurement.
{"formula": "MgH2P2O7", "space_group": "C2/c", "property": "spin–orbit splittings at the band edges", "method": {"name": "r²SCAN with spin–orbit coupling", "program": "dft", "known_error": "In our tests on 11 semiconductors with no atom heavier than tellurium, r²SCAN's split-off energies were typically 5% under the measured ones (in Carrier and Wei, arXiv:cond-mat/0403409), while its gaps are usually too narrow, and its spin splittings have had only one test against measurement (Sakano et al., arXiv:1205.3005)."}, "notes": ["The bands, and so the gap, were made self-consistent with spin–orbit coupling, with no atom moved.", "The crystal has an inversion, which with time reversal keeps every level twofold, so no band's spins are split.", "Coordinates of k are in the reciprocal axes of the conventional cell.", "The remaining notes are on the crystal's structure and ground state.", "The gap in r²SCAN is typically 20 to 30% too narrow, by our tests."], "values": {"r²SCAN_gap_without_the_coupling_eV": 6.73, "r²SCAN_gap_with_the_coupling_eV": 6.73, "valence_top_at": "zone-boundary point k = (0.5, 0.5, −0.5)", "conduction_bottom_at": "Γ", "valence_spin_splitting_meV": 0, "valence_spin_splitting_coefficient_α_eV_Å": 0, "conduction_spin_splitting_meV": 0, "conduction_spin_splitting_coefficient_α_eV_Å": 0}, "structure": {"cell": {"a": 6.915, "b": 7.722, "c": 9.248, "beta": 101.45}, "sites": [["Mg", "4a", 0, 0, 0], ["H", "8f", 0.1932, 0.2939, 0.1335], ["P", "8f", 0.1739, 0.3742, 0.6879], ["O", "4e", 0, 0.5308, 0.25], ["O", "8f", 0.0999, 0.2138, 0.6081], ["O", "8f", 0.1702, 0.1719, 0.1661], ["O", "8f", 0.2395, 0.0124, 0.894]], "relaxed_in": "r²SCAN", "starting_structure": "a guess, made by putting other elements into another crystal's structure, and relaxing or resizing it with learned potentials"}, "ground_state": {"method": "r²SCAN", "program": "dft", "energy_above_hull_meV_per_atom": 0, "magnetic_order": "none"}, "notes_on_the_results": {"notes": ["Without the coupling, neither edge is a threefold level that lies clear of the other bands, so no split-off energy is given."]}, "run_times": {"this_property": ["r²SCAN+SOC single point with band energies (24 atoms, 45 k-points, with a search for the band edges over many further k-points): 24 s on 16 vCPUs (Intel Xeon)."]}}